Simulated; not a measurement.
{"formula": "BaNp2F8", "space_group": "C2/m", "property": "magnetic ground state among collinear orders", "method": {"name": "r²SCAN", "program": "dft", "known_error": "On compounds of Ce, Yb and the actinides in our tests, it told rightly whether a magnet has a net moment or is an antiferromagnet in 29 of 41, and gave moments to 30 of 43 that have no magnetic order."}, "notes": ["The moments are spins alone, and a site's is that within a sphere whose radius is about 0.4 of its atom's shortest bond.", "The values with spin–orbit coupling rest on a further run, with no atom moved and the spins started along c. All the others leave it out. A small change in an actinide's spin doesn't show that the coupling matters little.", "A partly filled 5f shell has several states in r²SCAN, and a calculation can end in one that is up to 0.1 eV per atom above the lowest, with another gap and another ranking of the magnetic orders.", "The moments on neptunium are the spins alone, without the orbital moment, which opposes the spin and is usually as large or larger. The real moments on neptunium, and their order, may be quite different, or they may vanish.", "r²SCAN puts the filled 5f levels of neptunium too high and the empty ones too low, so the real gap may be much wider than r²SCAN's, as it was by 1.5 to 2 eV in our tests of three dioxides.", "With spin–orbit coupling a gap in r²SCAN is usually too narrow, so it needn't be nearer the real one than the gap without."], "caution": "Some of these results are doubtful; see the notes after them.", "structure": {"cell": {"a": 7.285, "b": 10.971, "c": 4.408, "beta": 101.57}, "sites": [["Ba", "2a", 0, 0, 0], ["Np", "4h", 0, 0.3236, 0.5], ["F", "4g", 0, 0.2449, 0], ["F", "4i", 0.3764, 0, 0.2078], ["F", "8j", 0.187, 0.1373, 0.5722]], "relaxed_in": "r²SCAN", "starting_structure": "a calculated one from the Alexandria database"}, "values": {"magnetic_order": "antiferromagnetic", "kind_of_order_is_decided_in_this_method": true, "net_moment_μB_per_formula_unit": 0.0, "site_moments_μB": {"Np": [3.48, -3.48]}, "with_spin_orbit": {"sizes_of_spin_moments_μB": {"Np": 3.36}}, "without_it_on_the_same_k_points": {"sizes_of_spin_moments_μB": {"Np": 3.48}}, "list_of_orders": [{"order": "the ground state's order (spins opposed in all of the Np–Np pairs at 3.87 Å, all at 3.98 Å and all at 4.41 Å)", "energy_meV_per_magnetic_atom": -4.2}, {"order": "spins opposed in all of the Np–Np pairs at 3.87 Å, half at 3.98 Å and all at 4.41 Å", "energy_meV_per_magnetic_atom": -3.6}, {"order": "spins opposed in all of the Np–Np pairs at 3.87 Å, all at 3.98 Å and none at 4.41 Å", "energy_meV_per_magnetic_atom": -3.1}, {"order": "spins opposed in all of the Np–Np pairs at 3.87 Å, none at 3.98 Å and all at 4.41 Å", "energy_meV_per_magnetic_atom": -3.0}, {"order": "parallel spins", "energy_meV_per_magnetic_atom": 0}]}, "ground_state": {"method": "r²SCAN", "program": "dft", "energy_above_hull_meV_per_atom": 31}, "notes_on_the_results": {"notes": ["By their coarse meshes of k-points, the list's energies can be several meV off.", "Spins are opposed in all of the Np–Np pairs at 3.87 Å and in all at 3.98 Å.", "This is the lowest state found from 12 collinear starts. The list's distances and energies, per Np, are from rougher runs with fewer k-points, on the structure relaxed from parallel spins. With the full k-points, and relaxed only where that promised a gain, this state lies 4.2 meV per Np below parallel spins. Relaxing this order promised next to no gain, so its structure is the one to which the parallel start relaxed. The list leaves out further states, from −2.5 up."]}}